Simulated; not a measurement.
{"formula": "HoMnO3", "space_group": "P6_3cm", "property": "Bader charges", "method": {"name": "r²SCAN+U (U = 1.7 eV on Mn), with Bader's analysis of the density", "program": "our DFT code", "known_error": "In our tests on ten compounds of lanthanides with 4f in the core, our DFT code's charge on the lanthanide was 0.03 to 0.08 e higher than VASP's, and no other element's differed by more."}, "notes": ["A Bader charge is not an oxidation state: in a salt it's usually smaller, and in an alloy it also counts how the atoms share the space.", "Our own script averages the atoms' charges, and gives any maximum of the density on a bond between two like atoms of a non-metal or metalloid to those atoms.", "The remaining notes are on the crystal's structure and ground state.", "Ho is calculated as trivalent, with its 4f electrons held in the core, so their moment and levels are left out. Its PAW file is pslibrary's, regenerated with an added f projector that was set by agreement with VASP.", "In our tests on oxides, the gap in r²SCAN with a U missed measured ones by 0.5 eV on average, and was about as often too wide as too narrow.", "r²SCAN+U can choose the wrong magnetic order, or give one to a crystal that really has none."], "caution": "The crystal's structure or ground state is in some doubt; see the notes after the results.", "values": {"mean_charges_e": {"Ho": 2.2, "Mn": 1.79, "O": -1.33}, "mean_basin_volumes_Å3": {"Ho": 12.5, "Mn": 9.3, "O": 13.2}}, "structure": {"cell": {"a": 6.103, "c": 11.412}, "sites": [["Ho", "2a", 0, 0, 0], ["Ho", "4b", "1/3", "2/3", 0.0455], ["Mn", "6c", 0.3336, 0, 0.2759], ["O", "2a", 0, 0, 0.3001], ["O", "4b", "1/3", "2/3", 0.2553], ["O", "6c", 0.3054, 0, 0.1122], ["O", "6c", 0.3606, 0, 0.4394]], "relaxed_in": "r²SCAN+U (U = 1.7 eV on Mn)", "starting_structure": "a measured one from the Crystallography Open Database"}, "ground_state": {"method": "r²SCAN+U", "program": "our DFT code", "energy_above_hull_meV_per_atom": 0, "magnetic_order_without_4f_moments": "ferrimagnetic", "kind_of_order_is_decided_in_this_method": false}, "notes_on_the_results": {"notes": ["The remaining notes are on the crystal's structure and ground state.", "The magnetic order is undecided, since the lowest states are too close to rank with confidence.", "The gap depends on the order: in r²SCAN+U and on the same k-points, another state, with opposed spins and no net moment, has a gap that is 0.06 eV wider."]}, "run_times": {"this_property": ["Our DFT code, r²SCAN+U single point with Bader charges (30 atoms, 320 k-points, spin-polarised): 2.1 min on 16 vCPUs (AMD EPYC)."]}}